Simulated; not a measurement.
{"formula": "Y6Ni2Ir", "space_group": "Immm", "property": "optical response and colour of a metal", "method": {"name": "r²SCAN", "program": "dft", "known_error": "In our tests on 21 metals, its reflectance near 633 nm missed the measured one by 4 percentage points in the median, but by 19 to 28 in copper, TiN and AuAl₂, and in an earlier test by 38 in VN."}, "notes": ["The spectrum is that of independent particles, without local fields or spin–orbit coupling. The free electrons' damping isn't calculated, but taken as 0.1 eV. The transitions between bands are smeared by 0.1 eV, and their lifetimes, which would smooth peaks and dips, are left out.", "A reflectance is a flat surface's at normal incidence, and the colour is that of its mirror reflection in daylight. They and ε are means over polarisations. The film is free-standing and has that mean ε, and the sunlight is AM1.5G. The sphere is far smaller than the wavelength, and a value for a range is a mean over photon energy.", "The lowest plasmon is taken as the first energy at which ε₁ rises through zero with an ε₂ under 2, or under 5 if that zero is sharp. The strongest peak of energy loss can lie far higher. Over 8 eV ε₁ often grazes zero, so the plasmon can be many eV wide, and another zero could have counted. Its energy hasn't been tested against measurement."], "structure": {"cell": {"a": 9.405, "b": 9.566, "c": 9.477}, "sites": [["Y", "8l", 0, 0.3179, 0.2587], ["Y", "8m", 0.19, 0, 0.1695], ["Y", "8n", 0.2613, 0.3267, 0], ["Ni", "4g", 0, 0.1638, 0], ["Ni", "4i", 0, 0, 0.3832], ["Ir", "2b", 0, 0.5, 0.5], ["Ir", "2d", 0.5, 0, 0.5]], "relaxed_in": "r²SCAN", "starting_structure": "a calculated one from the Alexandria database"}, "values": {"unscreened_plasma_energy_of_free_electrons_eV": 1.73, "least_unscreened_plasma_energy_over_polarisations_eV": 1.51, "polarisation_of_plasmon_and_onset": "along c", "lowest_plasmon_eV": 12.34, "interband_onset_eV": null, "reflectance_percent": {"450 nm": 51, "550 nm": 55, "633 nm": 55, "650 nm": 55}, "permittivity_at_633_nm": {"ε1": 0.45, "ε2": 22}, "interband_ε2": {"0.5 eV": 72, "0.75 eV": 42, "1 eV": 25, "1.25 eV": 23, "1.5 eV": 25, "2 eV": 22, "3 eV": 12, "5 eV": 6.0}, "colour_CIELAB": {"L*": 79, "a*": 0, "b*": 3, "C*": 3}, "sunlight_absorbed_by_an_opaque_piece_percent": 44, "daylight_through_a_10_nm_film_percent": 23, "width_of_hyperbolic_range_eV": 0.0, "absorption_of_a_small_sphere_in_water_um2_per_um3": {"400 to 700 nm": 16, "700 to 1350 nm": 5.3}, "mean_interband_ε2_from_800_to_2500_nm": 34}, "ground_state": {"method": "r²SCAN", "program": "dft", "energy_above_hull_meV_per_atom": 45, "magnetic_order": "none"}, "notes_on_the_results": {"notes": ["The free electrons' plasma energy is 1.73 eV (1.8 along a, 1.5 along b and 1.9 along c). The plasmon is given for light polarised along c, where the crystal conducts best. That polarisation's ε₁ first rises through zero at 0.19 eV, but with an ε₂ of 179 that is too damped to count as a plasmon. The lowest zero that is sharp, or has little loss, is the plasmon at 12.34 eV.", "For light polarised along c, the ε₂ of the transitions between bands is already over 1 at 0.3 eV, the lowest energy that is looked at, so no onset is given. A clear window, in which it stays under 1 just above the plasmon, is looked for only where the plasmon lies under 5 eV.", "At 633 nm, by axis, ε is 2.7 + 22i along a, 1.1 + 21i along b and −2.4 + 24i along c. Depending on the polarisation, it reflects 53% along a, 54% along b and 59% along c, a contrast of 6 points.", "The absorption of a small sphere of it in water has no strong, clear peak between 0.5 and 5 eV, but rises to 88 μm² per μm³ by 5 eV. The sphere's plasmon needs ε₁ near −3.5 and a small ε₂.", "From 0.81 eV to 1.34 eV, ε₁ is negative for one polarisation and positive for another, and that is the widest of several such stretches. But to count as hyperbolic it has to be larger in size than ε₂ in both, and no such range is 0.05 eV wide. Within that stretch it comes nearest at 1.06 eV, where ε is 4.9 + 19i along a, −7.6 + 25i along b and 7.3 + 24i along c."]}, "run_times": {"this_property": ["r²SCAN single point with independent-particle optics (18 atoms, 192 k-points, 329 bands, k·p interpolation between the k-points): 2.5 min on 16 vCPUs (Intel Xeon)."]}}